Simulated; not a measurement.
{"formula": "CaV(BO3)2", "space_group": "P-1", "property": "refractive index and optical absorption", "method": {"name": "r²SCAN+U by independent particles, moved to HSE06's gap, without excitons, local fields, phonons or spin–orbit coupling", "program": "dft", "known_error": "We have no test on magnets, and in our tests on 54 other crystals with direct gaps over 1.2 eV, it missed the refractive index measured below the gap by 3% on average."}, "notes": ["The onsets share the error of HSE06's gap. In our tests on seven magnetic oxides of Ti or V, HSE06's gap was 0.9 to 2.2 eV wider than the measured one.", "Coordinates of k are in the reciprocal axes of the conventional cell.", "The remaining notes are on the crystal's structure and ground state.", "r²SCAN+U can choose the wrong magnetic order, or give one to a crystal that really has none.", "A U can give moments to a compound with one d electron that really has none, as it does the metal SrVO₃, and VO₂, whose ions really pair."], "caution": "Some of these results are doubtful; see the notes after them.", "values": {"refractive_index_at_long_wavelengths": 1.93, "electronic_permittivity": 3.72, "refractive_index_at_589_nm": 1.99, "refractive_index_at_589_nm_by_polarisation": {"at 41° from c": 1.86, "at 49° from c": 2.0, "at 29° from a": 2.09}, "birefringence_at_long_wavelengths": 0.204, "birefringence_at_589_nm": 0.235, "abbe_number": null, "onset_of_direct_absorption_at_1_per_μm_eV": 2.93, "onset_above_band_gap_eV": 0.32, "onset_of_direct_absorption_at_10_per_μm_eV": 4.24, "direct_absorption_at_589_nm_per_μm": 0, "efficiency_of_an_ideal_solar_cell_0.5_μm_thick_by_direct_absorption_percent": 3.8}, "structure": {"cell": {"a": 4.742, "b": 4.759, "c": 5.856, "alpha": 113.66, "beta": 89.93, "gamma": 119.01}, "sites": [["Ca", "1a", 0, 0, 0], ["V", "1f", 0.5, 0, 0.5], ["B", "2i", 0.2359, 0.4769, 0.7106], ["O", "2i", 0.0677, 0.5632, 0.2795], ["O", "2i", 0.2894, 0.2158, 0.7132], ["O", "2i", 0.4985, 0.2132, 0.2781]], "relaxed_in": "r²SCAN+U (U = 1 eV on V)", "starting_structure": "a calculated one from the Alexandria database"}, "ground_state": {"method": "r²SCAN+U", "program": "dft", "energy_above_hull_meV_per_atom": 38, "magnetic_order": "ferromagnetic", "kind_of_order_is_decided_in_this_method": false}, "notes_on_the_results": {"notes": ["Every transition is moved up by 1.61 eV, which makes the least direct gap 2.73 eV, as in HSE06. The band gap in HSE06 is 2.62 eV, and without phonons nothing is absorbed between the two.", "The transition across r²SCAN+U's least direct gap, at the zone-boundary point k = (0.5, 0, 0), is forbidden or nearly so: its Kane energy 2|p|²/m is under 0.01 eV. No transition at that point up to 3.0 eV higher has a mean Kane energy of 1 eV.", "Some polarisation reaches 1 per μm at 2.87 eV, and at 3.04 eV all of them do, a spread of 0.17 eV. The first polarisation lies at 48° from b and the last at 42° from b, 71° apart.", "Up to 10 eV, the mean ε₂, smoothed, has peaks of 0.29 at 3.1 eV, 2.3 at 4.5 eV, 3.3 at 5.2 eV and 3.2 at 7.8 eV.", "The mean index rises by 0.0519 from 656 to 486 nm, for an Abbe number of 19.0, which doesn't count, since the crystal absorbs at or near those wavelengths.", "Sunlight (AM1.5G) offers 4.8 mA/cm² above the band gap of 2.62 eV, of which a film 500 nm thick on a mirror, with no reflection at its front, absorbs 1.8 by direct transitions. With only the radiative loss of a perfect absorber with that gap, a film's efficiency would be 3.8%. That is as uncertain as the absorption near the edge.", "The shift exceeds the gap that it corrects, so the strength of the absorption near the edge is uncertain. Where that absorption is strong, the index is uncertain too, even at long wavelengths. In a magnet one shift for all transitions is crude, and those within an ion's own shell, which colour many such crystals, are missing.", "The remaining notes are on the crystal's structure and ground state.", "The magnetic order is undecided, since the lowest states are too close to rank with confidence.", "The gap depends on the order: in r²SCAN+U and on the same k-points, another state, with opposed spins and no net moment, has a gap that is 0.18 eV wider."]}, "run_times": {"this_property": ["HSE06 single point with band energies (10 atoms, 80 k-points, bands at 5 k-points, spin-polarised): 31 s on 16 vCPUs (AMD EPYC).", "r²SCAN+U single point with independent-particle optics, 2 runs (10 atoms, 480 k-points, spin-polarised): 48 s (1 k-point for the optics, 23 empty bands) and 4.4 min (36 empty bands) on 16 vCPUs (AMD EPYC).", "Together these used 92 vCPU-minutes."]}}